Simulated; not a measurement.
{"formula": "Ba2S", "space_group": "P4_2/mnm", "property": "band gap", "method": {"name": "HSE06, without phonons or spin–orbit coupling", "program": "dft", "known_error": "In our tests HSE06 closed several narrow gaps, of up to 0.3 eV, and an optical one of 0.75 eV. A zero can also be false where the real crystal has a lower symmetry."}, "notes": ["The calculation keeps the crystal's symmetry, so it could miss a gap that needs orbitals or charges to order, or atoms to pair."], "caution": "The crystal's structure or ground state is in some doubt; see the notes after the results.", "values": {"band_gap_eV": 0.0}, "structure": {"cell": {"a": 7.646, "c": 4.405}, "sites": [["Ba", "4f", 0.2893, 0.2893, 0], ["S", "2a", 0, 0, 0]], "relaxed_in": "r²SCAN+rVV10", "starting_structure": "a calculated one from the Open Quantum Materials Database"}, "ground_state": {"method": "r²SCAN+rVV10", "program": "dft", "energy_above_hull_meV_per_atom": 118, "band_gap_eV": 0.0, "magnetic_order": "none"}, "notes_on_the_results": {"notes": ["The remaining notes are on the crystal's structure and ground state.", "Another structure of this formula, one from OQMD in space group P4/nmm, lies 75 meV per atom below the crystal."]}, "run_times": {"this_property": ["HSE06 single point with band energies (6 atoms, 54 k-points, bands at 9 k-points): 18 s on 16 vCPUs (Intel Xeon)."]}}